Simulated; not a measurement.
{"material": "amorphous SiO₂/largely crystalline HfO₂ with an oxide layer of 50% Sr and 50% V", "family": "dipole layers between amorphous silica and largely crystalline hafnia", "design": {"dopant": "V", "codopant": "Sr", "share": 50}, "added_cations_1e14_per_cm2": {"Sr": 3.63, "V": 3.63}, "method": "Learned potentials made this structure. NEP89 quenched the two films, and PET-MAD relaxed them, and then, with every mass set to 25 u, melted the middle of the stack at 5000 K, held it at 3200 K for 4.5 ps, cooled it to 1400 K in 9 ps and then to 100 K, and relaxed it. r²SCAN at 500 eV (PAW, Γ point, dipole correction) then relaxed it for up to 12 steps, towards 0.12 eV/Å. Atoms tagged 0 stayed where the potentials put them, and those tagged 2 moved as one body. The undoped stacks' and crystalline oxides' values were calculated beforehand in the DFT code, with the same PAW files. A threshold shift is the vacuum step of a blank, which is the same stack with a layer of HfO₂, less this stack's.", "check_against_measurements": "This method missed its check: for six elements, differences between mean shifts were 0.32 V off, where 0.25 was allowed and predicting no change gives 0.44. That supports a large change's direction, and not its size. The other quantities are unchecked. Measured with Sr alone, in other stacks: the most negative of five caps of unknown dose (Kirsch et al., Applied Physics Letters, 2008), whose shifts were 0.25 to 0.6 V in size (Sivasubramani et al., VLSI Symposium 2007). No measured shift was compared for V.", "limits": "There is no silicon channel, gate metal or fixed charge, and the layer was put at the interface by hand. The potentials have no explicit long-range electrostatics. PET-MAD's energies favour large dipoles more than r²SCAN's do, so it probably exaggerates differences between layers. The slab's free faces can set its gap. The melt's height is fixed by an assumed volume for each oxide, which the added thickness mostly repeats.", "note": "This is one small glass. Its step scatters from glass to glass by 0.6 to 1.2 V, depending on the layer, so only the mean of many is a prediction. A state's shares are as the DFT code divides it among the atoms, and another division would give other shares.", "zero_of_the_shifts": "The blank only adds HfO₂ to HfO₂, which should shift nothing, yet its vacuum step lies 0.26 ± 0.05 V from that of the stack with no layer, for an unknown cause. So the zero of these shifts is unsure by about that much, and those from the blank were mostly more negative than the measured ones.", "threshold_shift_of_all_cells_V": {"mean": -0.648, "standard_error": 0.08, "cells": 126, "mean_from_the_stack_with_no_layer": -0.387}, "r2SCAN": {"vacuum_step_hafnia_less_silica_eV": -0.286, "slab_gap_eV": 2.154, "highest_filled_state_shares": {"Si": 0.01, "O": 0.95, "Hf": 0.04, "Sr": 0.0, "V": 0.0}, "lowest_empty_state_shares": {"Si": 0.0, "O": 0.24, "Hf": 0.03, "Sr": 0.0, "V": 0.73}, "threshold_shift_V": -1.856, "largest_force_left_eV_per_angstrom": 0.109, "dopants": {"Sr": {"effective_coordination_number": 5.79, "oxygen_bond_angstrom": 2.523, "share_of_its_oxygens_on_Si": 0.32, "share_of_its_oxygens_on_Hf": 0.63}, "V": {"effective_coordination_number": 4.03, "oxygen_bond_angstrom": 1.734, "share_of_its_oxygens_on_Si": 0.06, "share_of_its_oxygens_on_Hf": 0.72}}, "Si_O_Si_bridges": 44, "oxygens_on_one_Si": 8, "O_O_bonds": 0}, "structure_from_the_learned_potentials": {"cell_angstrom": [10.5, 10.5, 30.0], "elements": "Si Si O O O Si O Si Si O O Si O O Si O O O O O O Si O O Si Si Si Si O O O Si O O O O Si O Si O O O O O Si O O O Si O O Si O Si O O Si O O O Si O Si O O O O O Si O Si O Hf O Hf O O O O O O O O O Hf Hf Hf Hf O O O O O O O Hf Hf Hf O O O O O Hf Hf O O O O Hf O Hf O O O Hf O Hf Hf O Hf O O Hf O O O O Hf Hf Hf O Hf O O O O O Hf O Hf O O O Sr Sr Sr V O O O O O O V O O O Sr O O V O O O V", "tags": "1101001110111000010010110100001001100010000000110111110001011111001110111111111111212121212221121122212222212222121221221212122121211121211112221111111111111111111111", "positions_angstrom": [[9.589, 1.03, 14.719], [5.666, 7.482, 9.738], [6.332, 1.3, 5.437], [3.474, 9.113, 14.24], [5.314, 8.679, 8.644], [4.929, 1.329, 6.29], [5.248, 2.276, 11.767], [8.132, 4.151, 10.774], [8.158, 4.68, 14.157], [9.841, 3.925, 7.164], [6.626, 4.416, 11.335], [7.345, 9.961, 13.471], [0.826, 3.429, 11.82], [1.359, 10.039, 5.683], [8.41, 9.022, 7.631], [3.289, 8.158, 5.864], [5.456, 6.79, 6.66], [6.954, 3.635, 13.743], [3.045, 9.826, 7.876], [9.927, 9.384, 7.202], [4.4, 6.577, 10.251], [8.284, 3.799, 7.625], [2.859, 2.395, 10.566], [7.656, 8.585, 14.271], [10.483, 0.13, 6.328], [9.378, 6.484, 12.203], [7.74, 1.018, 6.211], [6.879, 6.454, 7.354], [4.402, 2.863, 6.37], [0.426, 1.409, 7.199], [3.39, 0.592, 12.532], [3.821, 6.833, 6.643], [3.861, 0.31, 5.6], [9.568, 3.922, 13.708], [5.766, 10.164, 13.28], [8.003, 7.577, 7.026], [0.567, 2.962, 7.59], [3.082, 6.84, 8.121], [1.616, 3.438, 10.384], [7.867, 2.301, 7.198], [8.279, 9.181, 9.223], [9.19, 0.723, 5.457], [6.716, 6.516, 8.974], [3.444, 5.372, 6.016], [4.472, 10.071, 8.65], [1.948, 3.514, 7.016], [5.202, 3.512, 16.269], [4.32, 0.21, 10.146], [2.856, 9.693, 6.246], [8.164, 6.07, 13.266], [8.726, 2.789, 11.473], [3.358, 5.739, 9.307], [6.485, 8.159, 10.94], [4.254, 10.448, 13.818], [8.104, 3.951, 9.217], [0.556, 2.949, 9.208], [3.469, 4.04, 6.966], [0.27, 6.635, 12.96], [7.447, 10.14, 6.993], [0.191, 9.727, 19.226], [5.828, 3.611, 12.513], [2.417, 1.902, 16.585], [9.96, 2.86, 12.504], [4.582, 4.29, 13.327], [3.98, 4.497, 8.471], [5.157, 0.792, 7.824], [2.163, 4.99, 10.144], [7.973, 10.014, 11.93], [3.966, 1.383, 11.236], [7.414, 4.981, 6.93], [7.972, 8.838, 10.809], [9.225, 5.298, 11.088], [7.613, 6.551, 20.315], [9.174, 0.041, 21.025], [7.556, 1.505, 20.39], [4.155, 2.748, 18.869], [5.972, 0.461, 17.192], [5.806, 2.704, 20.914], [7.737, 8.235, 19.165], [1.891, 9.622, 17.239], [7.201, 5.48, 18.632], [9.382, 2.536, 20.868], [2.359, 9.602, 24.555], [5.848, 7.886, 20.901], [2.356, 2.918, 23.029], [0.879, 0.838, 16.902], [5.856, 8.167, 23.035], [6.006, 9.551, 18.516], [4.107, 6.763, 22.549], [7.305, 2.735, 18.853], [9.358, 9.598, 24.56], [7.606, 9.285, 22.742], [2.356, 1.542, 24.502], [9.476, 7.933, 20.89], [1.081, 7.29, 18.583], [4.109, 0.252, 24.126], [2.438, 9.204, 19.099], [7.501, 7.284, 15.758], [2.357, 6.792, 24.504], [0.607, 9.285, 22.739], [0.61, 6.764, 22.548], [6.249, 8.213, 16.913], [0.607, 4.035, 22.736], [5.857, 2.919, 23.029], [7.608, 0.251, 24.128], [2.354, 4.35, 24.556], [7.605, 6.765, 22.548], [5.891, 5.391, 20.796], [4.106, 1.514, 22.545], [7.607, 5.502, 24.128], [0.609, 1.513, 22.544], [9.357, 2.918, 23.029], [9.467, 5.506, 20.119], [5.858, 4.346, 24.558], [3.958, 0.125, 18.616], [4.106, 5.502, 24.13], [7.608, 1.514, 22.545], [4.242, 6.748, 20.43], [0.608, 5.501, 24.127], [9.357, 6.789, 24.502], [0.444, 1.166, 20.46], [4.107, 4.036, 22.741], [2.377, 7.918, 20.844], [9.357, 8.168, 23.033], [2.316, 5.357, 20.696], [4.11, 9.288, 22.738], [9.357, 1.538, 24.498], [8.013, 0.064, 18.868], [2.358, 8.168, 23.032], [4.126, 1.276, 20.355], [0.608, 0.252, 24.125], [2.358, 2.711, 20.769], [5.88, 4.105, 19.255], [1.493, 4.144, 18.526], [5.856, 9.596, 24.563], [4.152, 8.086, 18.811], [9.358, 4.348, 24.556], [4.085, 5.229, 18.956], [4.414, 1.646, 16.853], [4.369, 1.043, 14.977], [0.595, 6.52, 20.452], [5.858, 1.536, 24.496], [7.608, 4.036, 22.739], [5.854, 6.787, 24.504], [3.872, 7.742, 16.205], [1.182, 5.011, 14.538], [9.278, 3.832, 18.031], [4.824, 4.728, 15.098], [0.302, 1.746, 18.594], [9.119, 7.842, 11.355], [9.838, 2.062, 15.937], [0.027, 10.299, 15.207], [5.746, 6.153, 15.203], [0.161, 5.44, 16.737], [0.364, 7.062, 16.92], [2.31, 0.186, 20.523], [10.291, 1.491, 13.271], [3.339, 5.288, 15.536], [1.151, 8.885, 13.651], [1.395, 7.371, 15.609], [8.167, 5.203, 15.658], [2.715, 4.068, 19.53], [5.882, 0.209, 20.326], [8.064, 0.664, 14.308], [9.291, 7.722, 16.676], [9.074, 9.41, 19.713]]}, "structure_after_r2SCAN": {"cell_angstrom": [10.5, 10.5, 30.0], "elements": "Si Si O O O Si O Si Si O O Si O O Si O O O O O O Si O O Si Si Si Si O O O Si O O O O Si O Si O O O O O Si O O O Si O O Si O Si O O Si O O O Si O Si O O O O O Si O Si O Hf O Hf O O O O O O O O O Hf Hf Hf Hf O O O O O O O Hf Hf Hf O O O O O Hf Hf O O O O Hf O Hf O O O Hf O Hf Hf O Hf O O Hf O O O O Hf Hf Hf O Hf O O O O O Hf O Hf O O O Sr Sr Sr V O O O O O O V O O O Sr O O V O O O V", "tags": "1101001110111000010010110100001001100010000000110111110001011111001110111111111111212121212221121122212222212222121221221212122121211121211112221111111111111111111111", "positions_angstrom": [[9.486, 1.004, 14.584], [5.666, 7.479, 9.741], [6.332, 1.3, 5.437], [3.395, 9.275, 14.209], [5.314, 8.679, 8.644], [4.929, 1.329, 6.29], [5.26, 2.271, 11.684], [8.078, 4.199, 10.759], [8.148, 4.662, 14.123], [9.841, 3.925, 7.164], [6.566, 4.462, 11.294], [7.236, 9.99, 13.372], [0.812, 3.434, 11.792], [1.359, 10.039, 5.683], [8.41, 9.022, 7.631], [3.289, 8.158, 5.864], [5.456, 6.79, 6.66], [6.945, 3.635, 13.666], [3.045, 9.826, 7.876], [9.927, 9.384, 7.202], [4.394, 6.579, 10.25], [8.284, 3.799, 7.625], [2.877, 2.452, 10.483], [7.551, 8.593, 14.115], [10.483, 0.13, 6.328], [9.366, 6.511, 12.179], [7.74, 1.018, 6.211], [6.879, 6.454, 7.354], [4.402, 2.863, 6.37], [0.426, 1.409, 7.199], [3.293, 0.673, 12.442], [3.821, 6.833, 6.643], [3.861, 0.31, 5.6], [9.564, 3.932, 13.655], [5.665, 10.192, 13.137], [8.003, 7.577, 7.026], [0.567, 2.962, 7.59], [3.082, 6.84, 8.121], [1.609, 3.46, 10.365], [7.867, 2.301, 7.198], [8.279, 9.181, 9.223], [9.19, 0.723, 5.457], [6.716, 6.516, 8.974], [3.444, 5.372, 6.016], [4.472, 10.071, 8.65], [1.948, 3.514, 7.016], [5.231, 3.599, 16.242], [4.291, 0.21, 10.127], [2.856, 9.693, 6.246], [8.182, 6.085, 13.272], [8.678, 2.84, 11.44], [3.356, 5.742, 9.304], [6.488, 8.136, 10.944], [4.191, 10.572, 13.723], [8.104, 3.951, 9.217], [0.556, 2.949, 9.208], [3.469, 4.04, 6.966], [0.299, 6.612, 12.849], [7.447, 10.14, 6.993], [0.117, 9.824, 18.924], [5.804, 3.6, 12.462], [2.36, 1.934, 16.317], [9.925, 2.869, 12.45], [4.535, 4.24, 13.264], [3.98, 4.497, 8.471], [5.157, 0.792, 7.824], [2.139, 5.017, 10.123], [7.899, 10.087, 11.845], [3.948, 1.422, 11.174], [7.414, 4.981, 6.93], [7.953, 8.859, 10.803], [9.154, 5.365, 11.038], [7.549, 6.647, 20.033], [9.095, 0.138, 20.757], [7.467, 1.619, 20.108], [4.065, 2.858, 18.611], [5.854, 0.429, 16.925], [5.732, 2.828, 20.62], [7.686, 8.339, 18.894], [1.856, 9.675, 16.99], [7.129, 5.616, 18.336], [9.3, 2.647, 20.57], [2.282, 9.73, 24.266], [5.769, 8.008, 20.593], [2.28, 3.046, 22.741], [0.824, 0.882, 16.694], [5.779, 8.294, 22.746], [5.929, 9.586, 18.315], [4.03, 6.891, 22.26], [7.214, 2.827, 18.553], [9.282, 9.726, 24.271], [7.53, 9.413, 22.454], [2.279, 1.67, 24.213], [9.412, 8.052, 20.6], [1.035, 7.351, 18.315], [4.032, 0.38, 23.838], [2.37, 9.322, 18.862], [7.452, 7.278, 15.611], [2.28, 6.92, 24.216], [0.53, 9.413, 22.45], [0.533, 6.892, 22.259], [6.198, 8.215, 16.724], [0.53, 4.163, 22.448], [5.78, 3.046, 22.741], [7.531, 0.379, 23.839], [2.278, 4.478, 24.267], [7.529, 6.893, 22.26], [5.822, 5.501, 20.49], [4.029, 1.642, 22.257], [7.531, 5.63, 23.839], [0.533, 1.641, 22.255], [9.281, 3.045, 22.74], [9.397, 5.61, 19.845], [5.782, 4.474, 24.27], [3.861, 0.258, 18.385], [4.03, 5.63, 23.842], [7.532, 1.641, 22.256], [4.173, 6.844, 20.155], [0.531, 5.629, 23.838], [9.281, 6.916, 24.214], [0.355, 1.255, 20.205], [4.031, 4.164, 22.453], [2.298, 8.027, 20.566], [9.281, 8.295, 22.745], [2.241, 5.466, 20.42], [4.034, 9.416, 22.449], [9.28, 1.665, 24.209], [7.937, 0.17, 18.598], [2.282, 8.296, 22.744], [4.046, 1.404, 20.11], [0.531, 0.38, 23.837], [2.297, 2.842, 20.496], [5.807, 4.225, 18.927], [1.448, 4.216, 18.235], [5.78, 9.724, 24.275], [4.085, 8.207, 18.555], [9.281, 4.476, 24.268], [4.003, 5.353, 18.662], [4.352, 1.695, 16.688], [4.387, 1.282, 14.748], [0.52, 6.618, 20.188], [5.782, 1.664, 24.208], [7.531, 4.164, 22.451], [5.778, 6.915, 24.216], [3.826, 7.774, 16.044], [1.257, 4.981, 14.361], [9.234, 3.895, 17.804], [4.804, 4.736, 15.018], [0.283, 1.846, 18.351], [9.114, 7.907, 11.391], [9.766, 2.068, 15.759], [-0.078, 10.273, 15.052], [5.709, 6.168, 15.0], [0.122, 5.475, 16.462], [0.335, 7.095, 16.666], [2.221, 0.303, 20.281], [10.197, 1.454, 13.136], [3.331, 5.304, 15.481], [1.125, 8.918, 13.493], [1.4, 7.39, 15.381], [8.094, 5.158, 15.623], [2.653, 4.178, 19.26], [5.8, 0.323, 20.063], [7.945, 0.687, 14.219], [9.265, 7.762, 16.431], [9.001, 9.52, 19.433]]}, "run_times": ["melt and quench of 2 cells with the learned potential PET-MAD, 64 runs (166 atoms): 2,007 to 5,670 s each on 4 vCPUs (AMD EPYC, Intel Xeon).", "r²SCAN relaxation, 128 runs (166 atoms): 115 to 1,144 s each on 16 vCPUs (AMD EPYC, Intel Xeon).", "HSE06 single point, 4 runs (166 atoms): 723 to 1,045 s each on 16 vCPUs (AMD EPYC, Intel Xeon)."]}